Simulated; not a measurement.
{"formula": "CaHf2Rh3", "space_group": "P4/mmm", "property": "plasma frequency and Fermi velocity", "method": {"name": "r²SCAN", "program": "The DFT code and BoltzTraP2 26.3.1", "known_error": "In our tests on 28 metals, its plasma frequencies missed the measured ones by 13% in the median and were mostly too high, most of all in the magnets Fe and FeSn, at 1.7 and 2.6 times the measured."}, "notes": ["BoltzTraP2 interpolated the bands from 429 irreducible k-points. The sums over the Fermi surface are at 300 K, without spin–orbit coupling. The plasma frequency is Drude's, unscreened. All electrons are taken to have one mean free path λ, which isn't calculated. Correlations that make electrons heavier are left out."], "values": {"plasma_frequency_eV": 4.44, "rms_fermi_velocity_1e5_m_per_s": 5.27, "resistivity_times_mean_free_path_1e-16_ohm_m2": 14.2, "lowest_plasma_frequency_eV": 3.85, "highest_plasma_frequency_eV": 5.44, "resistivity_times_mean_free_path_along_best_axis_1e-16_ohm_m2": 10.1, "resistivity_times_mean_free_path_along_worst_axis_1e-16_ohm_m2": 17.7}, "structure": {"cell": {"a": 3.243, "c": 10.481}, "sites": [["Ca", "1a", 0, 0, 0], ["Hf", "2g", 0, 0, 0.3387], ["Rh", "1d", 0.5, 0.5, 0.5], ["Rh", "2h", 0.5, 0.5, 0.2042]], "relaxed_in": "r²SCAN", "starting_structure": "a calculated one from the Open Quantum Materials Database"}, "ground_state": {"method": "r²SCAN", "program": "dft", "energy_above_hull_meV_per_atom": 0, "magnetic_order": "none"}, "notes_on_the_results": {"notes": ["The plasma frequency is 3.85 eV in the ab plane and 5.44 along c, with a root mean square of 4.44. On their own k-mesh, these sums have 0.50 states per eV and atom at the Fermi level.", "The resistivity times λ is 17.7 × 10⁻¹⁶ Ω m² in the ab plane and 10.1 along c, with a harmonic mean of 14.2."]}, "run_times": {"this_property": ["r²SCAN single point with band energies, 4 runs (6 atoms, 392 k-points): from 21 s (bands at 180 k-points) to 32 s (bands at 320 k-points) on 4 vCPUs (AMD EPYC), summing to 1.7 min.", "r²SCAN single point with band energies (6 atoms, 392 k-points, bands at 429 k-points): 19 s on 16 vCPUs (AMD EPYC).", "BoltzTraP2, band interpolation and Boltzmann transport, 3 runs (6 atoms, 6 bands): from 10 s (72 irreducible k-points) to 14 s (429 irreducible k-points) on 4 vCPUs (AMD EPYC), summing to 34 s.", "Together these used 14 vCPU-minutes."]}}